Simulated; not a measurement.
{"formula": "PbSn3Te4", "space_group": "Cmmm", "property": "electric field gradients and quadrupole couplings", "method": {"name": "r²SCAN+rVV10", "program": "dft", "known_error": "In our tests on 74 crystals, 83 quadrupole couplings of various elements lay typically 10% from the measured ones, and within 25% four times in five, though small ones can be far off."}, "notes": ["The gradients are for atoms at rest. Vzz is the tensor's principal value of largest size. A site's number counts its element's sites in the structure's order.", "Spin–orbit coupling is left out, which can move the gradients at and beside Pb, Sn and Te. In our tests it moved some heavy elements' by next to nothing, and Bi's in Bi₂Se₃ by over half.", "We haven't compared a gradient at Pb with measurement, so the known error doesn't cover it.", "The remaining notes are on the crystal's structure and ground state.", "Without spin–orbit coupling, the gap in r²SCAN+rVV10 of a compound of Pb, Bi or Po can be far wider than the real one, as it is in PbTe and Bi₂Te₃.", "With spin–orbit coupling a gap in r²SCAN+rVV10 is usually too narrow, so it needn't be nearer the real one than the gap without."], "structure": {"cell": {"a": 9.016, "b": 12.749, "c": 4.507}, "sites": [["Pb", "2a", 0, 0, 0], ["Sn", "2b", 0.5, 0, 0], ["Sn", "4f", 0.25, 0.25, 0.5], ["Te", "4h", 0.2554, 0, 0.5], ["Te", "4i", 0, 0.2526, 0]], "relaxed_in": "r²SCAN+rVV10", "starting_structure": "a calculated one from the Alexandria database"}, "values": {"sites": {"Pb": {"Vzz_1e21_V_per_m2": 0.59, "asymmetry": 0.28, "Vzz_axis": "along c"}, "Sn1": {"Vzz_1e21_V_per_m2": 0.176, "asymmetry": 0.62}, "Sn2": {"Vzz_1e21_V_per_m2": 0.28, "asymmetry": 0.5}, "Te1": {"Vzz_1e21_V_per_m2": 2.76, "asymmetry": 0.08}, "Te2": {"Vzz_1e21_V_per_m2": -2.77, "asymmetry": 0.02}}}, "ground_state": {"method": "r²SCAN+rVV10", "program": "dft", "energy_above_hull_meV_per_atom": 5, "magnetic_order": "none"}, "notes_on_the_results": {"notes": ["By Löwdin's projections, Pb's p orbital along the axis of Vzz holds 0.62 electrons, and the two across it 0.62 each on average. These counts move charge from anions to cations, so they compare only between sites with like neighbours, and to about 0.03 electron. In our tests an imbalance of under 0.2 electron followed the gradient poorly."]}, "run_times": {"this_property": ["r²SCAN+rVV10 single point with electric field gradients (8 atoms, 128 k-points): 24 s on 4 vCPUs (Intel Xeon).", "r²SCAN+rVV10 single point (8 atoms, 128 k-points): 11 s on 4 vCPUs (AMD EPYC).", "Together these used 2.3 vCPU-minutes."]}}